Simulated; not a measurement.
{"formula": "Ag2Au3", "space_group": "C2/m", "property": "Bader charges", "method": {"name": "r²SCAN, with Bader's analysis of the density", "program": "our DFT code", "known_error": "In our tests on over 100 crystals, our DFT code's and VASP's mean charges of an element differed by 0.01 e in the median, and by about 0.3 e at most, in perchlorates, where our DFT code's match a calculation with all the electrons."}, "notes": ["A Bader charge is not an oxidation state: in a salt it's usually smaller, and in an alloy it also counts how the atoms share the space.", "Our own script averages the atoms' charges, and gives any maximum of the density on a bond between two like atoms of a non-metal or metalloid to those atoms.", "Electrons between the atoms, as in an electride, count as an atom's unless the density has a maximum there.", "The values leave out spin–orbit coupling."], "values": {"mean_charges_e": {"Ag": 0.22, "Au": -0.14}, "mean_basin_volumes_Å3": {"Ag": 15.8, "Au": 18.5}}, "structure": {"cell": {"a": 9.639, "b": 2.907, "c": 7.122, "beta": 119.21}, "sites": [["Ag", "4i", 0.1991, 0, 0.7986], ["Au", "2a", 0, 0, 0], ["Au", "4i", 0.401, 0, 0.6024]], "relaxed_in": "r²SCAN", "starting_structure": "a calculated one from the Alexandria database"}, "ground_state": {"method": "r²SCAN", "program": "our DFT code", "energy_above_hull_meV_per_atom": 10, "magnetic_order": "none"}, "repeats": [{"of": "Bader's analysis", "report": ["The program critic2 divided VASP's r²SCAN density of our DFT code's structure among the atoms by Bader's method.", "Bader charges, in e, as each element's mean: Ag +0.21 and Au −0.14."]}], "notes_on_the_results": {"notes": ["The remaining notes are on the crystal's structure and ground state.", "Another structure of this formula, one from OQMD in space group P4/m, lies 10 meV per atom below the crystal."]}, "run_times": {"this_property": ["Our DFT code, r²SCAN single point with Bader charges (5 atoms, 1,080 k-points): 39 s on 4 vCPUs (Intel Xeon)."]}}